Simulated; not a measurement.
{"formula": "TiGeO4", "space_group": "Cmmm", "property": "spin–orbit splittings at the band edges", "method": {"name": "r²SCAN with spin–orbit coupling", "program": "dft", "known_error": "In our tests on 11 semiconductors with no atom heavier than tellurium, r²SCAN's split-off energies were typically 5% under the measured ones (in Carrier and Wei, arXiv:cond-mat/0403409), while its gaps are usually too narrow, and its spin splittings have had only one test against measurement (Sakano et al., arXiv:1205.3005)."}, "notes": ["The bands, and so the gap, were made self-consistent with spin–orbit coupling, with no atom moved.", "The crystal has an inversion, which with time reversal keeps every level twofold, so no band's spins are split.", "The remaining notes are on the crystal's structure and ground state.", "The gap in r²SCAN is typically 20 to 30% too narrow, by our tests."], "structure": {"cell": {"a": 6.384, "b": 6.42, "c": 2.894}, "sites": [["Ti", "2a", 0, 0, 0], ["Ge", "2c", 0.5, 0, 0.5], ["O", "4h", 0.2001, 0, 0.5], ["O", "4i", 0, 0.3099, 0]], "relaxed_in": "r²SCAN", "starting_structure": "a calculated one, made by putting other elements into a structure from the Materials Project or the Crystallography Open Database and relaxing it with the learned potential PET-OMat"}, "values": {"r²SCAN_gap_without_the_coupling_eV": 1.71, "r²SCAN_gap_with_the_coupling_eV": 1.71, "valence_top_at": "Γ", "conduction_bottom_at": "Γ", "valence_spin_splitting_meV": 0, "valence_spin_splitting_coefficient_α_eV_Å": 0, "conduction_spin_splitting_meV": 0, "conduction_spin_splitting_coefficient_α_eV_Å": 0}, "ground_state": {"method": "r²SCAN", "program": "dft", "energy_above_hull_meV_per_atom": 15, "magnetic_order": "none"}, "notes_on_the_results": {"notes": ["Without the coupling, neither edge is a threefold level that lies clear of the other bands, so no split-off energy is given."]}, "run_times": {"this_property": ["r²SCAN+SOC single point with band energies (6 atoms, 144 k-points, with a search for the band edges): 12 s on 16 vCPUs (AMD EPYC)."]}}